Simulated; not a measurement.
{"formula": "ZrTi3Pd2", "space_group": "P4mm", "property": "Bader charges", "method": {"name": "r²SCAN, with Bader's analysis of an all-electron density by linearised augmented plane waves (LAPW), on the structure that was relaxed by PAW", "program": "The DFT code, after a first analysis in the DFT code", "known_error": "LAPW is used since a first analysis by PAW showed a very flat density between the atoms. There a small change of the density can create, remove or multiply the electrons outside the atoms, and the DFT code warns that even a small error or strain can change an atom's charge by over 1 e. We give no figure for LAPW's own error, and these values are for one functional, one volume and one k-mesh, and for its default basis. A larger basis can still change or remove a faint maximum."}, "notes": ["Sites are numbered by element in the order of the structure's list, and are given only where an element's atoms differ by 0.05 e or more.", "A Bader charge is not an oxidation state: in a salt it's usually smaller, and in an alloy it also counts how the atoms share the space.", "Our own script averages the atoms' charges, and gives any maximum of the density on a bond between two like atoms of a non-metal or metalloid to those atoms.", "Electrons between the atoms, as in an electride, count as an atom's unless the density has a maximum there."], "structure": {"cell": {"a": 3.12, "c": 10.466}, "sites": [["Zr", "1a", 0, 0, 0], ["Ti", "1a", 0, 0, 0.339], ["Ti", "1b", 0.5, 0.5, 0.5028], ["Ti", "1b", 0.5, 0.5, 0.8104], ["Pd", "1a", 0, 0, 0.6577], ["Pd", "1b", 0.5, 0.5, 0.1927]], "relaxed_in": "r²SCAN", "starting_structure": "a calculated one from the Open Quantum Materials Database"}, "values": {"mean_charges_e": {"Zr": 0.51, "Ti": 0.88, "Pd": -1.48}, "charges_of_unlike_sites_e": {"Ti1": 0.9, "Ti2": 0.83, "Ti3": 0.91, "Pd1": -1.55, "Pd2": -1.4}, "mean_basin_volumes_Å3": {"Zr": 19.0, "Ti": 12.7, "Pd": 22.0}, "electrons_outside_the_atoms_per_formula_unit": 0.2}, "ground_state": {"method": "r²SCAN", "program": "dft", "energy_above_hull_meV_per_atom": 14, "magnetic_order": "none"}, "notes_on_the_results": {"notes": ["The density has maxima away from the nuclei, whose 0.20 electrons per formula unit belong to no atom.", "Those maxima are faint: on the way to a nearby nucleus the density falls by at most 0.32%. The charges of a formula unit's atoms add up to the electrons outside the atoms, and so depend on them too.", "No other run in this record confirms LAPW's figures."]}, "run_times": {"this_property": ["r²SCAN single point with Bader charges (6 atoms, 864 k-points): 34 s on 4 vCPUs (AMD EPYC).", "r²SCAN all-electron LAPW single point with Bader charges (6 atoms, 864 k-points): 2.6 min on 4 vCPUs (Intel Xeon).", "Together these used 13 vCPU-minutes."]}}